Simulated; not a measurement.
{"formula": "RhSbTe", "space_group": "P2_13", "property": "Raman spectrum", "method": {"name": "harmonic modes at Γ, from force constants, Born charges and Raman tensors by perturbation theory in r²SCAN, with Placzek's formula for a powder's areas at 532 nm and 300 K, off resonance", "program": "The DFT code, with our own scripts for the modes, their symmetries and their areas", "known_error": "In our tests on 40 insulators, half of 110 measured Raman lines were met within 1.4%, and nine in ten within 7%; the line of largest area was the one that is measured strongest in 8 of 10 crystals (whose spectra we took from memory), and no efficiency was set against a measured one."}, "notes": ["Strongest means of largest area. Widths aren't calculated, and a narrow line may stand taller.", "Only a few kinds of bond are examined in naming a mode's motion, so it may also stretch others.", "Stability away from Γ wasn't calculated.", "The values leave out spin–orbit coupling."], "caution": "Some of these results are doubtful; see the notes after them.", "structure": {"cell": {"a": 6.448}, "sites": [["Rh", "4a", 0.0021, 0.0021, 0.0021], ["Sb", "4a", 0.6266, 0.6266, 0.6266], ["Te", "4a", 0.3738, 0.3738, 0.3738]], "relaxed_in": "r²SCAN", "starting_structure": "a calculated one from the Materials Project"}, "values": {"lines_allowed_by_symmetry": 14, "strongest_line_cm-1": 176, "strongest_line_percent_of_area": 52, "strongest_line_efficiency_1e-9_per_cm_per_sr": 30000, "total_efficiency_1e-9_per_cm_per_sr": 58000, "lines": [{"frequency_cm-1": 93, "symmetry": "T", "area_percent_of_strongest": 2, "kinetic_energy_and_motion": "Te 41%, Sb 40%, Rh 19%"}, {"frequency_cm-1": 94, "symmetry": "A", "area_percent_of_strongest": 5, "kinetic_energy_and_motion": "Te 45%, Sb 44%"}, {"frequency_cm-1": 112, "symmetry": "E", "area_percent_of_strongest": "<1", "kinetic_energy_and_motion": "Sb 36%, Te 34%, Rh 30%"}, {"frequency_cm-1": 140, "symmetry": "E", "area_percent_of_strongest": 22, "kinetic_energy_and_motion": "Te 53%, Sb 46%"}, {"frequency_cm-1": 144, "symmetry": "T", "area_percent_of_strongest": 7, "kinetic_energy_and_motion": "Te 46%, Sb 39%"}, {"frequency_cm-1": 147, "symmetry": "T", "area_percent_of_strongest": 2, "kinetic_energy_and_motion": "Te 50%, Sb 49%"}, {"frequency_cm-1": 171, "symmetry": "T", "area_percent_of_strongest": "<1", "kinetic_energy_and_motion": "Te 52%, Sb 47%"}, {"frequency_cm-1": 172, "symmetry": "A", "area_percent_of_strongest": 45, "kinetic_energy_and_motion": "Rh 51%, Sb 41%"}, {"frequency_cm-1": 176, "symmetry": "A", "area_percent_of_strongest": 100, "kinetic_energy_and_motion": "Te 47%, Rh 38%"}, {"frequency_cm-1": 178, "symmetry": "T", "area_percent_of_strongest": "<1", "kinetic_energy_and_motion": "Rh 91%; stretches Rh–Sb and Rh–Te"}, {"frequency_cm-1": 193, "symmetry": "T", "area_percent_of_strongest": 4, "kinetic_energy_and_motion": "Te 53%, Sb 41%"}, {"frequency_cm-1": 200, "symmetry": "T", "area_percent_of_strongest": 2, "kinetic_energy_and_motion": "Rh 71%, Sb 23%; stretches Rh–Sb and Rh–Te"}, {"frequency_cm-1": 207, "symmetry": "E", "area_percent_of_strongest": 3, "kinetic_energy_and_motion": "Rh 69%, Sb 19%; stretches Rh–Sb and Rh–Te"}, {"frequency_cm-1": 217, "symmetry": "T", "area_percent_of_strongest": "<1", "kinetic_energy_and_motion": "Rh 67%, Sb 20%; stretches Rh–Sb and Rh–Te"}], "optical_modes_by_where_symmetry_allows_them": {"Raman": "3A + 3E", "Raman and infrared": "8T"}, "mean_electronic_permittivity": 23.16}, "ground_state": {"method": "r²SCAN", "program": "dft", "energy_above_hull_meV_per_atom": 0, "magnetic_order": "none"}, "notes_on_the_results": {"notes": ["In the vibration at 176 cm⁻¹, with the largest move of an atom taken as 0.1 Å, the first-order changes of length include +0.04 Å for Rh–Sb (2.66 Å long), −0.07 Å for Rh–Te (2.68 Å long) and +0.16 Å for Sb–Te (2.82 Å long).", "With a least direct gap of only 0.78 eV in r²SCAN, the Raman strengths are rough, and in our test a gap of 1.2 eV gave ZnO the wrong strongest line. They grow fast as a gap narrows, so any error in the gap shows in them, and a laser of 2.33 eV that is near the real gap, or above it, gives other strengths, by resonance.", "Polar modes are given at their transverse frequencies, with only the Raman area that is scattered within about 15 cm⁻¹ of those. Their longitudinal and oblique waves scatter at other frequencies, up to 236 cm⁻¹, and are left out of the lines, the total and the shares.", "The remaining notes are on the crystal's structure and ground state.", "Without spin–orbit coupling, a narrow gap in r²SCAN of a compound of Sb, Te, Hg or Tl can be too wide as well as too narrow."]}, "run_times": {"this_property": ["r²SCAN DFPT Γ-point phonons, permittivity and Born charges with their ground state (12 atoms, 128 k-points, further k-points of its own for the field's response): 7 s on one H100 GPU.", "r²SCAN DFPT Raman tensors and χ⁽²⁾ with their ground state (12 atoms, 4×4×4 k-mesh, 8×8×8 k-mesh for the density and further k-points of its own for the field's response): 7.1 min on 16 vCPUs (Intel Xeon).", "Together these used 1.9 vCPU-hours and 7 s of an H100."]}}